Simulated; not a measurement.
{"formula": "Ag3VSe4", "space_group": "Pmn2_1", "property": "orbital make-up of the electronic states", "method": {"name": "r²SCAN+rVV10, with Löwdin's projections of the states", "program": "our DFT code", "known_error": "In our tests on 61 crystals, our DFT code and VASP agreed within 0.05 eV on a centre and 1 point on a share nine times in ten, but another choice of orbitals often changes a share by 10 to 60% of itself, and typically moves a centre by 0.1 eV, or by 0.3 for an early metal's d and 0.7 for a metal's p."}, "notes": ["Our DFT code projects the states on free atoms' orbitals, made orthogonal by Löwdin's method, and our own script averages over energy, so counts and shares are approximate.", "A shell's centre is the mean energy of the middle 80% of its filled states, over all its element's atoms, and its marks are the means around their 10% and 90% points. Its count includes its share of the bonds, so a formally empty shell has one too.", "Energies are from the valence-band top, and states are counted down to −12 eV, or −17 for V 3d and Se 4p. A shell may have gaps between its marks, so its centre is a mean and needn't be a level. Weight in a distant band can pull a mark far out, and the centre too.", "The shares of the highest filled and the lowest empty state are means over any states that are degenerate with them. Those within 0.3 eV can differ, since a flatter band nearby can outweigh that state.", "The rest of the states lies in shells that aren't named, such as most elements' outer s, or in no orbital, as between the atoms. Most metals' empty p shells aren't projected on, so their neighbours' counts and shares take in part of that weight.", "These states are calculated without spin–orbit coupling, which would split Se 4p.", "The remaining notes are on the crystal's structure and ground state.", "r²SCAN+rVV10 puts Cu's and Ag's filled d levels too high, so such a compound's gap is typically 0.6 to 1.1 eV too narrow, and can close."], "values": {"filled_shells": {"Ag 4d": {"electrons_per_atom": 9.8, "centre_eV": -3.84, "lower_mark_eV": -4.9, "upper_mark_eV": -1.9}, "V 3d": {"electrons_per_atom": 3.7, "centre_eV": -2.56, "lower_mark_eV": -5.5, "upper_mark_eV": -1.2}, "Se 4p": {"electrons_per_atom": 4.7, "centre_eV": -3.13, "lower_mark_eV": -4.9, "upper_mark_eV": -0.9}}, "shares_within_0.3_eV_of_the_valence_band_top_percent": {"Se 4p": 70, "Ag 4d": 22, "V 3d": 5, "the rest": 3}, "shares_within_0.3_eV_of_the_conduction_band_bottom_percent": {"V 3d": 68, "Se 4p": 19, "Ag 4d": 3, "the rest": 10}, "shares_of_the_highest_filled_state_percent": {"Se 4p": 73, "Ag 4d": 23, "V 3d": 3, "the rest": 2}, "shares_of_the_lowest_empty_state_percent": {"V 3d": 72, "Se 4p": 13, "Ag 4d": 3, "the rest": 12}}, "structure": {"cell": {"a": 7.985, "b": 7.068, "c": 7.009}, "sites": [["Ag", "2a", 0, 0.1456, 0], ["Ag", "4b", 0.2518, 0.3169, 0.489], ["V", "2a", 0, 0.8207, 0.5173], ["Se", "2a", 0, 0.1245, 0.6302], ["Se", "2a", 0, 0.8242, 0.1932], ["Se", "4b", 0.2367, 0.6658, 0.6216]], "relaxed_in": "r²SCAN+rVV10", "starting_structure": "a calculated one from the Alexandria database"}, "ground_state": {"method": "r²SCAN+rVV10", "program": "our DFT code", "energy_above_hull_meV_per_atom": 59, "magnetic_order": "none"}, "run_times": {"this_property": ["Our DFT code, r²SCAN+rVV10 single point with density of states (16 atoms, 4×4×4 k-mesh, 448-point k-mesh for the density of states): 65 s on 16 vCPUs (AMD EPYC)."]}}